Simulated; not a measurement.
{"formula": "Fe3RhAs4", "space_group": "Pm", "property": "magnetic moments under pressure", "method": {"name": "r²SCAN, from cells of slightly less and more volume with the shape and atoms relaxed, at 0 K", "program": "dft", "known_error": "In our tests of r²SCAN on three strongly magnetic metals, the net moment's fall with pressure was within 12% of the measured one in two of them, but three times too small in YFe₂, and in 29 crystals whose d ln m/d ln V was 1 or more, another meta-GGA found no magnetic order in half, and typically differed by a factor of two in the rest."}, "notes": ["The remaining notes are on the crystal's structure and ground state.", "r²SCAN puts the magnetic metals Cr, Fe and Co too low in energy beside many of their compounds, so one that has been made can seem unstable, most of all where that element is among its competing phases.", "r²SCAN can give a metal moments that are too large, or that the real one lacks, and can choose the wrong order."], "structure": {"cell": {"a": 5.555, "b": 3.455, "c": 6.123, "beta": 89.66}, "sites": [["Fe", "1a", 0, 0, 0], ["Fe", "1a", 0.499, 0, 0.9091], ["Fe", "1b", -0.0108, 0.5, 0.4052], ["Rh", "1b", 0.4928, 0.5, 0.4974], ["As", "1a", 0.1932, 0, 0.6287], ["As", "1a", 0.7079, 0, 0.2797], ["As", "1b", 0.2846, 0.5, 0.1239], ["As", "1b", 0.792, 0.5, 0.7866]], "relaxed_in": "r²SCAN", "starting_structure": "a calculated one, made by putting other elements into a structure from the Materials Project or the Crystallography Open Database and relaxing it with the learned potential PET-OMat"}, "values": {"log_moment_slope_with_log_volume": 2.56, "hydrostatic_bulk_modulus_GPa": 90.7}, "ground_state": {"method": "r²SCAN", "program": "dft", "energy_above_hull_meV_per_atom": 87, "magnetic_order": "antiferromagnetic"}, "notes_on_the_results": {"notes": ["With 2% less and more volume (steps of 0.02 in ln V), and the shape and atoms relaxed, in the same magnetic order, the pressure changes by +1.90 and −1.73 GPa, which is a bulk modulus of 90.7 GPa. Each 1% of volume changes a by 0.23%, b by 0.47% and c by 0.30%, and the angles too.", "The integral of the spin density's size, which is 0.98 μB per atom, changes by −5.29% when squeezed and by +4.96% when stretched, so d ln m/d ln V is 2.56."]}, "run_times": {"this_property": ["r²SCAN relaxation in a fixed cell, 7 runs (16 atoms, 360 k-points, spin-polarised): from 74 s (2 steps) to 2.0 min (4 steps) on 16 vCPUs (AMD EPYC), summing to 11 min."]}}